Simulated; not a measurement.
{"formula": "Rb4PaU3S12", "space_group": "Im-3m", "property": "altermagnetism and spin splitting", "method": {"name": "r²SCAN+rVV10", "program": "dft", "known_error": "Its classing of a given order agreed with a second analysis for all 137 antiferromagnets in our tests, so it is as sure as the calculated order and structure."}, "notes": ["These values belong to the calculated collinear order, which may well not be the real one, and another order would have others.", "In the calculated order, spins are opposed in all of the U–U pairs at 5.20 Å and in none at 7.35 Å. The real crystal's pattern can be another.", "The values leave out spin–orbit coupling.", "The remaining notes are on the crystal's structure and ground state.", "Few compounds of Pa have been made, so a missing competing phase is likelier than usual.", "A partly filled 5f shell has several states in r²SCAN, and a calculation can end in one that is up to 0.1 eV per atom above the lowest, with another gap and another ranking of the magnetic orders.", "The moments on uranium are the spins alone, without the orbital moment, which opposes the spin and is usually as large or larger. The real moments on uranium, and their order, may be quite different, or they may vanish.", "r²SCAN puts the filled 5f levels of uranium too high and the empty ones too low, so the real gap may be much wider than r²SCAN's.", "The ground state's band edges weren't searched for again with spin–orbit coupling, so its gap with that may be too wide. The ground state's two gaps alone don't show whether spin–orbit coupling has inverted the bands.", "With spin–orbit coupling a gap in r²SCAN+rVV10 is usually too narrow, unless the bands are inverted, so it needn't be nearer the real one than the gap without.", "r²SCAN+rVV10 can choose the wrong magnetic order, or give one to a crystal that really has none."], "caution": "The crystal's structure or ground state is in some doubt; see the notes after the results.", "values": {"is_altermagnet": false, "largest_spin_moment_within_a_sphere_μB": 1.19}, "structure": {"cell": {"a": 10.399}, "sites": [["Rb", "8c", 0.25, 0.25, 0.25], ["Pa", "2a", 0, 0, 0], ["U", "6b", 0, 0.5, 0.5], ["S", "12d", 0.25, 0, 0.5], ["S", "12e", 0.2511, 0, 0]], "relaxed_in": "r²SCAN+rVV10", "starting_structure": "a calculated one from the Alexandria database"}, "ground_state": {"method": "r²SCAN+rVV10", "program": "dft", "energy_above_hull_meV_per_atom": 1, "magnetic_order": "antiferromagnetic", "kind_of_order_is_decided_in_this_method": false}, "notes_on_the_results": {"notes": ["It isn't an altermagnet, since a translation takes one spin's atoms to the other's, which makes the two spins' bands the same at every k-point. None of the orders that were searched is one.", "The remaining notes are on the crystal's structure and ground state.", "Its orders lie further apart than couplings of spins could put them, mostly by their fillings of the 5f orbitals, so the order is in doubt."]}}